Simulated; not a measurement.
{"formula": "Ho2S3", "space_group": "P2_1/m", "property": "dielectric response", "method": {"name": "r²SCAN perturbation theory, at 0 K", "program": "our DFT code", "known_error": "In our tests against measurements, in r²SCAN, electronic permittivities of main-group and closed-shell compounds were typically 4% too high (65 crystals), and static ones under 20 were 4% off (85, mostly measured at room temperature), but no tested crystal had 4f in the core without being an oxide."}, "notes": ["The indices and the reflectance, at normal incidence, hold well below the gap and above the vibrations, and the polarisability is by Clausius and Mossotti's relation. A single permittivity is a mean over directions, and the single index and the reflectance follow from the mean electronic permittivity. The principal indices are listed lowest first, and the birefringence is their spread.", "Tensors have x along a and y in the plane of a and b, and a Born tensor is that of the atom at its site's listed position, with a row for each direction of the field. An element's sites are numbered in the structure's order.", "The listed frequencies are harmonic, at Γ and transverse, with each degenerate set given once. Stability away from Γ wasn't calculated.", "The remaining notes are on the crystal's structure and ground state.", "Ho is calculated as trivalent, with its 4f electrons held in the core, so their moment and levels are left out. Its PAW file is pslibrary's, regenerated with an added f projector that was set by agreement with VASP.", "The gap in r²SCAN is typically 20 to 30% too narrow, by our tests."], "caution": "The crystal's structure or ground state is in some doubt; see the notes after the results.", "structure": {"cell": {"a": 10.125, "b": 3.997, "c": 17.544, "beta": 98.63}, "sites": [["Ho", "2e", 0.0133, 0.25, 0.1009], ["Ho", "2e", 0.3112, 0.25, 0.4798], ["Ho", "2e", 0.3124, 0.25, 0.7794], ["Ho", "2e", 0.3757, 0.25, 0.0699], ["Ho", "2e", 0.67, 0.25, 0.7184], ["Ho", "2e", 0.9513, 0.25, 0.3852], ["S", "2e", 0.1325, 0.25, 0.9687], ["S", "2e", 0.1814, 0.25, 0.3185], ["S", "2e", 0.231, 0.25, 0.6272], ["S", "2e", 0.4479, 0.25, 0.9247], ["S", "2e", 0.4929, 0.25, 0.2321], ["S", "2e", 0.5488, 0.25, 0.5758], ["S", "2e", 0.7896, 0.25, 0.8686], ["S", "2e", 0.8623, 0.25, 0.2177], ["S", "2e", 0.8845, 0.25, 0.5326]], "relaxed_in": "r²SCAN", "starting_structure": "a calculated one from the Materials Project"}, "values": {"static_permittivity": 15.4, "electronic_permittivity": 6.06, "ionic_permittivity": 9.36, "refractive_index": 2.46, "principal_refractive_indices": [2.449, 2.467, 2.467], "birefringence": 0.017, "reflectance_below_the_gap": 0.178, "electronic_polarisability_Å3_per_formula_unit": 17.5, "static_permittivity_tensor": [[13.8, 0, 0], [0, 16.6, 0], [0, 0, 15.8]], "electronic_permittivity_tensor": [[6.07, 0, 0.03], [0, 6.08, 0], [0.03, 0, 6.01]], "born_charges_e": [{"site": "Ho1", "mean": 3.97, "tensor": [[3.77, 0, -0.28], [0, 4.29, 0], [-0.13, 0, 3.85]]}, {"site": "Ho2", "mean": 3.62, "tensor": [[4.02, 0, -0.05], [0, 3.63, 0], [-0.05, 0, 3.19]]}, {"site": "Ho3", "mean": 4.02, "tensor": [[3.9, 0, 0.87], [0, 4.2, 0], [0.63, 0, 3.97]]}, {"site": "Ho4", "mean": 3.7, "tensor": [[3.95, 0, -0.09], [0, 3.66, 0], [-0.04, 0, 3.48]]}, {"site": "Ho5", "mean": 3.99, "tensor": [[3.15, 0, -0.22], [0, 4.39, 0], [-0.52, 0, 4.43]]}, {"site": "Ho6", "mean": 3.69, "tensor": [[3.88, 0, 0.01], [0, 3.72, 0], [0.28, 0, 3.48]]}, {"site": "S1", "mean": -2.56, "tensor": [[-2.5, 0, -0.59], [0, -2.57, 0], [-0.46, 0, -2.61]]}, {"site": "S2", "mean": -2.56, "tensor": [[-2.71, 0, 0.58], [0, -2.65, 0], [0.57, 0, -2.33]]}, {"site": "S3", "mean": -2.47, "tensor": [[-2.14, 0, -0.17], [0, -2.27, 0], [-0.2, 0, -3.0]]}, {"site": "S4", "mean": -2.47, "tensor": [[-2.25, 0, 0.07], [0, -2.35, 0], [-0.05, 0, -2.81]]}, {"site": "S5", "mean": -2.71, "tensor": [[-2.75, 0, 0.21], [0, -3.32, 0], [0.28, 0, -2.05]]}, {"site": "S6", "mean": -2.43, "tensor": [[-2.52, 0, -0.56], [0, -2.15, 0], [-0.43, 0, -2.64]]}, {"site": "S7", "mean": -2.67, "tensor": [[-2.66, 0, -0.24], [0, -3.04, 0], [-0.3, 0, -2.31]]}, {"site": "S8", "mean": -2.6, "tensor": [[-2.63, 0, 0.52], [0, -2.53, 0], [0.54, 0, -2.64]]}, {"site": "S9", "mean": -2.51, "tensor": [[-2.52, 0, -0.07], [0, -3.01, 0], [-0.14, 0, -2.02]]}], "infrared_active_frequencies_cm-1": [41, 42, 53, 54, 59, 64, 64, 72, 73, 81, 97, 120, 125, 133, 136, 161, 173, 179, 188, 199, 200, 201, 202, 208, 219, 220, 227, 228, 235, 235, 236, 244, 254, 263, 268, 281, 293, 303, 320, 326, 333, 346], "permittivity_that_each_adds": [0.0, 0.14, 0.0, 0.06, 0.12, 0.04, 0.12, 0.01, 0.02, 0.08, 0.08, 0.04, 0.28, 0.06, 0.0, 0.75, 0.81, 2.14, 0.17, 0.77, 0.52, 0.32, 1.34, 0.0, 0.03, 0.03, 0.47, 0.0, 0.24, 0.08, 0.0, 0.16, 0.04, 0.17, 0.06, 0.05, 0.01, 0.05, 0.06, 0.01, 0.02, 0.02], "other_optical_frequencies_cm-1": [44, 44, 57, 66, 68, 69, 71, 74, 78, 82, 85, 88, 96, 113, 123, 131, 140, 141, 166, 181, 186, 190, 199, 208, 209, 218, 218, 229, 233, 239, 243, 244, 250, 255, 259, 262, 265, 283, 289, 300, 309, 317, 324, 333, 361], "highest_polar_longitudinal_frequency_cm-1": 354}, "ground_state": {"method": "r²SCAN", "program": "our DFT code", "energy_above_hull_meV_per_atom": 8, "magnetic_order_without_4f_moments": "none"}, "notes_on_the_results": {"notes": ["Of the 9.36 that the ions add to the mean permittivity, 2.14 comes from the vibration at 179 cm⁻¹ (kinetic energy 84% S and 16% Ho), 1.34 from that at 202 cm⁻¹ (79% S and 21% Ho) and 0.81 from that at 173 cm⁻¹ (91% S). The lowest vibration that adds 0.1 or more is at 42 cm⁻¹ (80% Ho and 20% S), and adds 0.14. The polar vibrations' mean frequency, weighted by what each adds and taken over inverse squares, is 144 cm⁻¹.", "The lowest optical vibration's kinetic energy is 83% Ho and 17% S, and the highest one's 95% S.", "The structure's symmetry forbids piezoelectricity.", "The remaining notes are on the crystal's structure and ground state.", "The crystal lies 8 meV per atom above another structure of this formula, one built by analogy with a form of Tm₂S₃, in space group Ia-3."]}, "run_times": {"this_property": ["Our DFT code, r²SCAN DFPT Γ-point phonons, permittivity and Born charges with their ground state (30 atoms, 24 k-points, 288-point k-mesh for the field's response in a reduced basis): 6.0 min on one H100 GPU."]}}